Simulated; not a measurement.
{"formula": "SrNi2Sn", "space_group": "P6_3/mmc", "property": "Bader charges", "method": {"name": "r²SCAN, with Bader's analysis of the density", "program": "our DFT code", "known_error": "In our tests on over 100 crystals, our DFT code's and VASP's mean charges of an element differed by 0.01 e in the median, and by about 0.3 e at most, in perchlorates, where our DFT code's match a calculation with all the electrons."}, "notes": ["A Bader charge is not an oxidation state: in a salt it's usually smaller, and in an alloy it also counts how the atoms share the space.", "Our own script averages the atoms' charges, and gives any maximum of the density on a bond between two like atoms of a non-metal or metalloid to those atoms.", "Electrons between the atoms, as in an electride, count as an atom's unless the density has a maximum there.", "The values leave out spin–orbit coupling."], "structure": {"cell": {"a": 4.347, "c": 10.535}, "sites": [["Sr", "2c", "1/3", "2/3", 0.25], ["Ni", "4f", "1/3", "2/3", 0.5308], ["Sn", "2a", 0, 0, 0]], "relaxed_in": "r²SCAN", "starting_structure": "a calculated one from the Alexandria database"}, "values": {"mean_charges_e": {"Sr": 1.37, "Ni": -0.55, "Sn": -0.27}, "mean_basin_volumes_Å3": {"Sr": 20.9, "Ni": 18.9, "Sn": 27.6}}, "ground_state": {"method": "r²SCAN", "program": "our DFT code", "energy_above_hull_meV_per_atom": 77, "magnetic_order": "none"}, "run_times": {"this_property": ["Our DFT code, r²SCAN single point with Bader charges (8 atoms, 720 k-points): 29 s on 4 vCPUs (Intel Xeon)."]}}